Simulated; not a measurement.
{"formula": "Ag5SbS4", "space_group": "Cmc2_1", "property": "point defect", "of": {"defect": "Sb vacancy"}, "method": {"name": "r²SCAN supercell at one k-point, searched from several starting structures in PBEsol, corrected for its size, and set against HSE06's band edges", "program": "VASP 6.6.1, with our DFT code for the band edges and the permittivity, and pydefect 0.10.1 for the correction"}, "notes": ["The band edges are HSE06's, by our DFT code, 1.6 eV apart. Aligned by the mean electrostatic potential, HSE06's valence-band top lies 0.45 eV below r²SCAN's, and its conduction-band bottom 0.11 eV above r²SCAN's, whose gap is 1.00 eV with the supercell's settings. These values leave out spin–orbit coupling, which narrows the ground state's gap by 0.03 eV. Unless it is said below, a deep level stays put while those edges move, so its depth changes by that edge's shift.", "Only the nearest neighbours are listed, so longer bonds may be left out.", "The remaining notes are on the crystal's structure and ground state.", "r²SCAN puts Cu's and Ag's filled d levels too high, so such a compound's gap is typically 0.6 to 1.1 eV too narrow, and can close."], "caution": "Some of these results are doubtful; see the notes after them.", "structure": {"cell": {"a": 7.79, "b": 12.387, "c": 8.811}, "sites": [["Ag", "4a", 0, 0.1426, 0], ["Ag", "8b", 0.1927, 0.0592, 0.3485], ["Ag", "8b", 0.1845, 0.3776, 0.161], ["Sb", "4a", 0, 0.3267, 0.5645], ["S", "4a", 0, 0.0254, 0.6522], ["S", "4a", 0, 0.4843, 0.9713], ["S", "8b", 0.2318, 0.2659, 0.3974]], "relaxed_in": "r²SCAN", "starting_structure": "a measured one from the Crystallography Open Database"}, "values": {"stable_charges": null, "transition_levels": null, "formation_energy_with_fermi_level_at_valence_band_top_eV": null, "formation_energy_with_fermi_level_in_mid_gap_eV": null}, "ground_state": {"method": "r²SCAN", "program": "our DFT code", "energy_above_hull_meV_per_atom": 8, "magnetic_order": "none"}, "notes_on_the_results": {"notes": ["Charges from +1 to −3 were calculated, in a supercell of 60 atoms whose images lie 11.5 Å apart. There, at one mean-value k-point, away from Γ, VASP relaxed 21 defect structures with PBEsol, and then, with r²SCAN, the best at each charge that the defect held. A relaxation stops, often at its first step in the second functional, once it is predicted to gain under 4 meV more in the first or 8 meV in the second, and that gain is counted. One that runs out of steps may have up to 50 meV left. The size correction (after Kumagai and Oba) uses a static permittivity taken as 15.2 to 19.0 by axis. In our DFT code's perturbation theory with r²SCAN a polar vibration is too near zero in frequency to fix the permittivity, and that vibration is taken as real and very soft.", "The defect's levels aren't settled, since at a charge of −1 and −3 the whole cell rearranged. Started from the same rearrangement, the perfect supercell gains nothing that matters in PBEsol, so the rearrangement is the defect's own, and reaches too far for this cell.", "The study goes on without counting those runs of the defect, so none of the numbers below is settled. That leaves no calculated state at a charge of −3, though one there may be stable. It may lie far lower, so any formation energy below may be far too high, and any charge beyond those that were calculated is a guess. As the Fermi level rises through the gap, the defect's charge goes from +1 to −1. (+1/−1) lies 0.62 eV above the valence-band top and 0.94 eV below the conduction-band bottom. It takes more than one electron at once (negative U), and there the charge 0 lies 0.44 eV higher.", "At a charge of −1, its 3 nearest S (at first 2.45 to 2.48 Å away) move about 0.3 Å inwards, and two S have formed a bond of 2.10 Å. At a charge of +1, one S atom nearby moves 2.5 Å, into the empty site, and then has 2 S at 2.07 Å.", "Formation energy, not settled: 1.37 eV with the Fermi level in mid-gap (0.91 eV at the valence-band top and 0.59 eV at the conduction-band bottom), under the conditions of growth that favour the defect most, with a chemical potential, counted from the element at 0 K, of −0.91 eV for Sb, in equilibrium with solid Ag₂S from the Materials Project, solid Ag₃SbS₃ from the Materials Project and solid AgS₂ (structure by analogy). Under the conditions that favour it least, it costs 0.51 eV more. These energies put the crystal 8 meV per atom above its competing phases of other formulas, which is within the functional's error, so it is taken as level with them, which narrows the chemical potentials' range or fixes them.", "At a charge of 0 the defect can capture a hole from the valence-band top, which frees 1.06 eV. Its luminescence isn't settled, since its levels aren't, so these numbers are only for information. The atoms then rearrange, by 37.1 amu^½ Å in mass-weighted distance, and give 0.34 eV to phonons, so the emission peaks at 0.72 eV. Of that relaxation, 0.03 eV is the correction for the cell's size, mostly for the ions' polarisation beyond it. The motion and its forces are only those within the cell. An atom moves by 1.5 Å or more, so that distance is too long if a like site lies nearer. By the forces that set off that motion, the phonons' mean energy is 7 meV, and so the Huang–Rhys factor is 49. That makes the band 0.11 eV wide at half its height in the cold, and 0.31 eV at 300 K. The two states' parabolas cross 0.38 eV up, which is the classical barrier to capture without light. Any error in HSE06's gap passes into these energies. This capture is at the level (+1/0), 1.06 eV above the valence-band top and 0.49 eV below the conduction-band bottom. That isn't among the levels above, since the state at a charge of 0 misses being stable by 0.44 eV where it comes nearest. In that state, with one unpaired electron, its 3 nearest S (at first 2.45 to 2.48 Å away) move by 0.1 to 0.4 Å inwards, and two S have formed a bond of 2.09 Å.", "At a charge of +1, 0, −1 and −3 at least one starting structure didn't settle, or rearranged the whole cell, and is left out. At a charge of −1 or above, the vacancy's holes can bond the anions around it in many ways. So further starting structures brought those anions together, or moved one towards the empty site. The most promising new structures, if any, were also relaxed in r²SCAN, and count where it finds them clearly lower. A still lower one isn't ruled out.", "These further numbers aren't settled. States at a charge of −1 and −3 aren't counted, since the whole cell rearranged. If they are counted, then by r²SCAN's own states, at +1, 0, −1, −2 and −3, (+1/−1) lies 0.47 eV above the valence-band top, and (−1/−3) lies 0.41 eV below the conduction-band bottom. The formation energy in mid-gap is then 1.08 eV, under the conditions of growth that favour the defect most."], "on_the_method": {"known_error": "This sort of defect wasn't checked systematically, but donors' levels deeper than 0.1 eV were 0.4 eV from measured ones on average, and anion vacancies' 0.6 eV; formation energies were 0.5 eV off for Schottky and Frenkel pairs, nearly all in halides, and a like calculation of neutral oxygen vacancies was 0.8 eV off."}}, "run_times": {"this_property": ["Our DFT code, r²SCAN single point (20 atoms, 36 k-points): 21 s on 4 vCPUs (AMD EPYC).", "Our DFT code, HSE06 single point with band energies (20 atoms, 45 k-points, bands at 1 k-point): 5.5 min on 16 vCPUs (AMD EPYC).", "Our DFT code, r²SCAN single point with band energies (20 atoms, 48 k-points, bands at 4 k-points): 32 s on 4 vCPUs (AMD EPYC).", "Our DFT code, r²SCAN DFPT Γ-point phonons, permittivity and Born charges with their ground state (20 atoms, 60 k-points, further k-points of its own for the field's response): 5.0 min on 16 vCPUs (AMD EPYC).", "Our DFT code, r²SCAN DFPT Γ-point phonons with their ground state (20 atoms, 240 k-points): 7.7 min on 16 vCPUs (AMD EPYC).", "pydefect, finite-size charge corrections, 28 runs: 2 to 4 s each on 4 vCPUs (AMD EPYC), summing to 64 s.", "Its runs, timed or not, include those on the perfect crystal, and any on an element, but not those behind its hull of competing phases."]}}